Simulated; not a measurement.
{"formula": "SrHfO3", "space_group": "Pnma", "property": "vacancy", "of": {"defect": "Hf vacancy", "charge": 0}, "method": {"name": "r²SCAN supercell, relaxed in a fixed cell", "program": "dft", "known_error": "In 25 pure metals the vacancy's energy was 0.3 eV from the measured one on average and up to 1.1 eV off, and five vacancies other than O's in compounds with a gap were 0.2 to 1.1 eV too low; no alloy or metallic compound was checked, and of magnetic compounds only two oxides, whose O vacancies were 0.3 and 0.9 eV too high."}, "notes": ["It is in a supercell of 80 atoms that repeats every 11.5 Å.", "In the compound the chemical potential of Hf is at most its element's, and wherever it is lower, the vacancy costs less by as much.", "Only the neutral defect was calculated, though in a crystal with a gap a charged one may cost less.", "The values leave out spin–orbit coupling.", "The remaining notes are on the crystal's structure and ground state.", "The gap in r²SCAN is typically 20 to 30% too narrow, by our tests.", "With spin–orbit coupling a gap in r²SCAN is usually too narrow, so it needn't be nearer the real one than the gap without."], "caution": "Some of these results are doubtful; see the notes after them.", "values": {"formation_energy_with_its_atom_put_in_its_element_eV": 16.72, "element_as": "hcp Hf (space group P6_3/mmc)", "change_of_net_moment_muB": 0.0}, "structure": {"cell": {"a": 5.798, "b": 8.164, "c": 5.768}, "sites": [["Sr", "4c", 0.0264, 0.25, 0.4943], ["Hf", "4a", 0, 0, 0], ["O", "4c", 0.4849, 0.25, 0.5694], ["O", "8d", 0.2176, 0.5365, 0.7175]], "relaxed_in": "r²SCAN", "starting_structure": "a calculated one from the Materials Project"}, "ground_state": {"method": "r²SCAN", "program": "dft", "energy_above_hull_meV_per_atom": 0, "magnetic_order": "none"}, "notes_on_the_results": {"notes": ["With no atom moved, it would take 20.80 eV in a run without spin, and perhaps far less with spin.", "Relaxing moves the nearest atoms: 6 O by between 0.88 Å inwards and 0.21 Å outwards. That counts only the distance from the site, and the whole move is up to 1.83 Å. The distances that shorten by 0.4 Å or more, to under 3.6 Å, are 1 O–Sr from 3.17 to 2.60 Å, 2 O–O from 2.95 to 1.45 Å, 1 O–Sr from 3.38 to 2.89 Å, 1 O–Sr from 4.76 to 3.14 Å, 2 O–Sr from 5.02 to 3.53 Å, 1 Hf–O from 4.27 to 3.40 Å and 4 more, which may include new bonds.", "The crystal's gap in r²SCAN is 4.78 eV, and the vacancy leaves 6.0 electrons in it, about 0.4 eV above the valence band, and 2.0 empty states in it, about 4.0 eV above the valence band. Further filled levels lie up to about 0.2 eV above the valence band.", "A learned potential (PET-OMat) gave DFT its first guess. It also pushed the atoms around this vacancy to look for other minima, and the lowest that it reached in that way led DFT to the form that counts. Such a search can miss a still lower one. Six further starting structures for DFT had a new bond or two between the vacancy's anions. Those gave no clearly lower form. Also relaxed: the same site from a starting structure with bonded anions, 0.15 eV higher (its largest move is O's 1.75 Å, its shortest new contact is O–O at 1.45 Å and its highest filled level lies about 0.7 eV above the valence band); the same site from a starting structure with bonded anions, 0.20 eV higher (its largest move is O's 1.81 Å, its shortest new contact is O–O at 1.46 Å and its highest filled level lies about 0.7 eV above the valence band); the same site from a starting structure with bonded anions, 0.36 eV higher (its largest move is O's 1.86 Å, its shortest new contact is O–O at 1.45 Å and its highest filled level lies about 0.7 eV above the valence band); the same site from a starting structure with bonded anions, 1.06 eV higher; the same site from the undistorted crystal, 1.49 eV higher; the same site from a starting structure with bonded anions, 1.82 eV higher."]}, "run_times": {"this_property": ["The learned potential PET-OMat, relaxations of a supercell with a vacancy (79 atoms, 1 defect position): 71 s on 16 vCPUs (AMD EPYC).", "r²SCAN relaxation in a fixed cell, 10 runs (8 k-points): from 58 s (79 atoms, 7 steps) to 2.9 min (79 atoms, 18 steps) on 16 vCPUs, summing to 21 min.", "r²SCAN single point, 19 runs (79 atoms): from 25 s (8 k-points) to 90 s (8 k-points, spin-polarised) on 16 vCPUs (AMD EPYC), summing to 22 min.", "r²SCAN single point, 2 runs (20 atoms): 14 s (32 k-points) and 18 s (64 k-points) on 4 vCPUs (Intel Xeon 6975P-C).", "Together these used 12 vCPU-hours.", "Its runs, timed or not, include those on the perfect crystal, but not any shared ones behind its element's energy."]}}